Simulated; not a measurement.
{"formula": "CaLa2PtO6", "space_group": "P2_1/c", "property": "surface energy and band edges", "of": {"face": "(0 1 0)", "termination": "O, with O at 0.17 Å and La at 0.94 Å beneath it as cut"}, "method": {"name": "r²SCAN on a slab, with HSE06 for the band edges that are marked so", "program": "dft", "known_error": "In our tests on ten faces, ionisation energies were on average 0.4 eV off in HSE06 and 0.8 in r²SCAN, and up to 1.1 and 1.7 too low (MgO), and seven faces' affinities 0.3 and 0.4 eV off on average, and up to 0.9 and 1.2; the surface energy is untested."}, "notes": ["The band edges are the crystal's own, and leave out the face's states in the gap.", "The cut breaks 12.9 La–O (2.49 to 2.71 Å), 4.3 Ca–O (2.26 Å) and 4.3 Pt–O (2.04 Å) bonds per nm², for the two new faces together.", "The slab is bare and stoichiometric. A learned potential (PET-OMat) chose its cut and starting positions, from which r²SCAN relaxed it, with its middle held. A reconstruction may have been missed.", "The values leave out spin–orbit coupling.", "The remaining notes are on the crystal's structure and ground state.", "In our tests on compounds of Rh, Ir, Pd, Pt or Au with oxygen or a halogen, the gap in r²SCAN was typically 30 to 50% narrower than HSE06's, which may itself be too wide."], "values": {"surface_energy_J_per_m2": 1.37, "ionisation_energy_eV": 5.0, "electron_affinity_eV": 2.26, "ionisation_energy_hse06_eV": 5.79, "electron_affinity_hse06_eV": 1.72, "gap_at_face_eV": 0.98, "empty_surface_states_below_conduction_bottom_eV": 1.76, "tensile_surface_stress_averaged_over_directions_N_per_m": 0.3, "outer_atoms_move_out_from_slab_middle_A": {"O": -0.37}}, "structure": {"cell": {"a": 5.689, "b": 5.939, "c": 9.909, "beta": 124.52}, "sites": [["Ca", "2a", 0, 0, 0], ["La", "4e", 0.266, 0.0572, 0.7491], ["Pt", "2d", 0.5, 0, 0.5], ["O", "4e", 0.1575, 0.0417, 0.2663], ["O", "4e", 0.2646, 0.6872, 0.0532], ["O", "4e", 0.3801, 0.2154, 0.0605]], "relaxed_in": "r²SCAN", "starting_structure": "a calculated one from the Alexandria database", "slab": {"atoms": 60, "thickness_A": 17.8, "surface_cell": {"a": 5.69, "b": 8.16, "gamma": 90.5}}}, "ground_state": {"method": "r²SCAN", "program": "dft", "energy_above_hull_meV_per_atom": 0, "magnetic_order": "none"}, "run_times": {"this_property": ["The learned potential PET-OMat, first guess at the structure, which DFT may not use (20 atoms): 6 s on 4 vCPUs (Intel Xeon).", "The learned potential PET-OMat, screening and relaxations of candidate slabs, 4 runs (at most 128 atoms): from 87 s (1 face) to 14 min (14 faces) on 16 vCPUs (AMD EPYC), summing to 19 min.", "r²SCAN relaxation in a fixed cell, 6 runs (cell with vacuum): from 25 s (40 atoms, 6 k-points, 6 steps) to 58 s (60 atoms, 6 k-points, 7 steps) on 16 vCPUs (Intel Xeon), summing to 4.0 min.", "r²SCAN single point, 11 runs: from 12 s (20 atoms, 120 k-points) to 6.1 min (60 atoms, 100 k-points, cell with vacuum) on 16 vCPUs (Intel Xeon), summing to 14 min.", "r²SCAN single point, 5 runs: from 21 s (20 atoms, 48 k-points) to 41 s (40 atoms, 9 k-points, cell with vacuum) on 4 vCPUs (Intel Xeon), summing to 2.7 min.", "r²SCAN single point with band energies, 3 runs (60 atoms, cell with vacuum): from 92 s (16 k-points, bands at 28 k-points) to 3.4 min (20 k-points, bands at 29 k-points) on 16 vCPUs (Intel Xeon), summing to 7.5 min.", "r²SCAN single point with band energies, 2 runs (20 atoms, 36 k-points, bands at 1 k-point): 15 to 16 s each on 4 vCPUs (Intel Xeon).", "HSE06 single point with band energies (20 atoms, 36 k-points, bands at 3 k-points): 34 s on 16 vCPUs (Intel Xeon).", "HSE06 single point, 3 runs (40 atoms, cell with vacuum): from 1.9 min to 2.5 min (both of those: 6 k-points) on 16 vCPUs (Intel Xeon), summing to 6.5 min.", "Together these used 14 vCPU-hours.", "These runs were for 4 cuts of its faces together."]}}